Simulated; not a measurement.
{"formula": "Y3BiS2", "space_group": "P-3m1", "property": "plasma frequency and Fermi velocity", "method": {"name": "r²SCAN", "program": "The DFT code and BoltzTraP2 26.3.1", "known_error": "In our tests on 28 metals, its plasma frequencies missed the measured ones by 13% in the median and were mostly too high, most of all in the magnets Fe and FeSn, at 1.7 and 2.6 times the measured."}, "notes": ["BoltzTraP2 interpolated the bands from 2719 irreducible k-points. The sums over the Fermi surface are at 300 K, without spin–orbit coupling. The plasma frequency is Drude's, unscreened. All electrons are taken to have one mean free path λ, which isn't calculated. Correlations that make electrons heavier are left out."], "values": {"plasma_frequency_eV": 3.07, "rms_fermi_velocity_1e5_m_per_s": 4.74, "resistivity_times_mean_free_path_1e-16_ohm_m2": 27.5, "lowest_plasma_frequency_eV": 2.16, "highest_plasma_frequency_eV": 3.43, "resistivity_times_mean_free_path_along_best_axis_1e-16_ohm_m2": 22.3, "resistivity_times_mean_free_path_along_worst_axis_1e-16_ohm_m2": 52.0}, "structure": {"cell": {"a": 4.091, "c": 10.04}, "sites": [["Y", "1a", 0, 0, 0], ["Y", "2d", "1/3", "2/3", 0.3022], ["Bi", "1b", 0, 0, 0.5], ["S", "2d", "1/3", "2/3", 0.8473]], "relaxed_in": "r²SCAN", "starting_structure": "a calculated one from the Open Quantum Materials Database"}, "ground_state": {"method": "r²SCAN", "program": "dft", "energy_above_hull_meV_per_atom": 67, "magnetic_order": "none"}, "notes_on_the_results": {"notes": ["The plasma frequency is 3.43 eV in the ab plane and 2.16 along c, with a root mean square of 3.07. On their own k-mesh, these sums have 0.39 states per eV and atom at the Fermi level.", "The resistivity times λ is 22.3 × 10⁻¹⁶ Ω m² in the ab plane and 52.0 along c, with a harmonic mean of 27.5."]}, "run_times": {"this_property": ["r²SCAN single point with band energies, 2 runs (6 atoms, 400 k-points): 11 s (bands at 68 k-points) and 13 s (bands at 183 k-points) on 4 vCPUs (AMD EPYC).", "r²SCAN single point with band energies, 7 runs (6 atoms, 400 k-points): from 7 s (bands at 320 k-points) to 24 s (bands at 2,719 k-points) on 16 vCPUs (AMD EPYC), summing to 75 s.", "BoltzTraP2, band interpolation and Boltzmann transport, 5 runs (6 atoms, 5 bands): from 4 s (68 irreducible k-points) to 64 s (2,719 irreducible k-points) on 4 vCPUs (AMD EPYC), summing to 94 s.", "Together these used 28 vCPU-minutes."]}}